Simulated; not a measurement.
{"formula": "AgCrOF4", "space_group": "P-1", "property": "band gap", "method": {"name": "HSE06, without phonons or spin–orbit coupling", "program": "dft", "known_error": "In our tests HSE06 and r²SCAN disagreed on which magnets are half-metals, as on Co₂MnSi and Co₂FeSi, and we have no test of one spin's gap against measurement."}, "notes": ["HSE06 exaggerates a metal's splitting of the spins, and can make a half-metal of one that really has no such gap, or no moments.", "The calculation keeps the crystal's symmetry, so it could miss a gap that needs orbitals or charges to order, or atoms to pair.", "The remaining notes are on the crystal's structure and ground state.", "r²SCAN+U can choose the wrong magnetic order, or give one to a crystal that really has none."], "caution": "The crystal's structure or ground state is in some doubt; see the notes after the results.", "structure": {"cell": {"a": 3.562, "b": 5.16, "c": 5.405, "alpha": 78.73, "beta": 76.14, "gamma": 69.4}, "sites": [["Ag", "1a", 0, 0, 0], ["Cr", "1h", 0.5, 0.5, 0.5], ["O", "1g", 0, 0.5, 0.5], ["F", "2i", 0.2801, 0.8305, 0.6534], ["F", "2i", 0.5177, 0.7135, 0.1706]], "relaxed_in": "r²SCAN+U (U = 1 eV on Cr)", "starting_structure": "a calculated one, made by putting other elements into a structure from the Materials Project or the Crystallography Open Database and relaxing it with the learned potential PET-OMat"}, "values": {"band_gap_eV": 0.0, "gap_of_one_spin_eV": 5.52, "sizes_of_the_largest_moments_within_atomic_spheres_μB": {"Cr": 1.83, "Ag": 0.59, "O": 0.41}}, "ground_state": {"method": "r²SCAN+U", "program": "dft", "energy_above_hull_meV_per_atom": 131, "band_gap_eV": 0.0, "magnetic_order": "ferrimagnetic"}, "notes_on_the_results": {"notes": ["It is a half-metal in HSE06: the minority spin has a gap of 5.52 eV, with the Fermi level about 2.5 eV above the gap's lower edge.", "In r²SCAN+U it is a half-metal too.", "The remaining notes are on the crystal's structure and ground state.", "The crystal comes out as a metal with its U, which suits insulators: a U favours moments, and an order of charges or orbitals that would open a gap can be missed."]}, "run_times": {"this_property": ["HSE06 single point with band energies, 2 runs (7 atoms, 192 k-points, bands at 4 k-points, spin-polarised): 4.7 to 4.8 min each on 16 vCPUs (AMD EPYC).", "PBEsol+U single point, 6 runs (7 atoms, 36 k-points, spin-polarised): 3 to 6 s each on 4 vCPUs (AMD EPYC), summing to 27 s.", "PBEsol+U search for the lowest filling of the orbitals (7 atoms, 36 k-points, spin-polarised, light settings): 12 s on 4 vCPUs (AMD EPYC).", "Together these used 2.6 vCPU-hours."]}}